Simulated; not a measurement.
{"formula": "Ba2GaBi3", "space_group": "Pmm2", "property": "optical response and colour of a metal", "method": {"name": "r²SCAN+rVV10", "program": "dft", "known_error": "In our tests on 21 metals, its reflectance near 633 nm missed the measured one by 4 percentage points in the median, but by 19 to 28 in copper, TiN and AuAl₂, and in an earlier test by 38 in VN."}, "notes": ["The spectrum is that of independent particles, without local fields or spin–orbit coupling. The free electrons' damping isn't calculated, but taken as 0.1 eV. The transitions between bands are smeared by 0.1 eV, and their lifetimes, which would smooth peaks and dips, are left out.", "A reflectance is a flat surface's at normal incidence, and the colour is that of its mirror reflection in daylight. They and ε are means over polarisations. The film is free-standing and has that mean ε, and the sunlight is AM1.5G. The sphere is far smaller than the wavelength, and a value for a range is a mean over photon energy. The dip is the lowest clear local minimum from 390 to 750 nm, and its place is only rough.", "The lowest plasmon is taken as the first energy at which ε₁ rises through zero with an ε₂ under 2, or under 5 if that zero is sharp. The strongest peak of energy loss can lie far higher. Over 8 eV ε₁ often grazes zero, so the plasmon can be many eV wide, and another zero could have counted. Its energy hasn't been tested against measurement."], "structure": {"cell": {"a": 4.837, "b": 4.977, "c": 9.258}, "sites": [["Ba", "1a", 0, 0, 0], ["Ba", "1b", 0, 0.5, 0.4917], ["Ga", "1c", 0.5, 0, 0.6674], ["Bi", "1c", 0.5, 0, 0.3661], ["Bi", "1d", 0.5, 0.5, 0.1447], ["Bi", "1d", 0.5, 0.5, 0.807]], "relaxed_in": "r²SCAN+rVV10", "starting_structure": "a calculated one from the Alexandria database"}, "values": {"unscreened_plasma_energy_of_free_electrons_eV": 2.93, "least_unscreened_plasma_energy_over_polarisations_eV": 2.8, "polarisation_of_plasmon_and_onset": "none, as they are those of the mean ε", "lowest_plasmon_eV": 10.66, "interband_onset_eV": null, "reflectance_percent": {"450 nm": 45, "550 nm": 45, "633 nm": 41, "650 nm": 40}, "permittivity_at_633_nm": {"ε1": 5.1, "ε2": 15}, "dip_in_reflectance": {"wavelength_nm": 670, "reflectance_percent": 39}, "interband_ε2": {"0.5 eV": 21, "0.75 eV": 24, "1 eV": 19, "1.25 eV": 18, "1.5 eV": 17, "2 eV": 15, "3 eV": 12, "5 eV": 7.0}, "colour_CIELAB": {"L*": 72, "a*": -1, "b*": -1, "C*": 1}, "sunlight_absorbed_by_an_opaque_piece_percent": 54, "daylight_through_a_10_nm_film_percent": 31, "width_of_hyperbolic_range_eV": 0.07, "absorption_of_a_small_sphere_in_water_um2_per_um3": {"400 to 700 nm": 13, "700 to 1350 nm": 8.0}, "mean_interband_ε2_from_800_to_2500_nm": 20}, "ground_state": {"method": "r²SCAN+rVV10", "program": "dft", "energy_above_hull_meV_per_atom": 102, "magnetic_order": "none"}, "notes_on_the_results": {"notes": ["The free electrons' plasma energy is 2.93 eV (2.9 along a, 3.1 along b and 2.8 along c). The mean ε₁ first rises through zero at 0.64 eV, but with an ε₂ of 22 that is too damped to count as a plasmon. The lowest zero that is sharp, or has little loss, is the plasmon at 10.66 eV.", "The mean ε₂ of the transitions between bands is already over 1 at 0.3 eV, the lowest energy that is looked at, so no onset is given. A clear window, in which it stays under 1 just above the plasmon, is looked for only where the plasmon lies under 5 eV.", "At 633 nm, by axis, ε is 6.8 + 2.6i along a, 6.1 + 14i along b and 2.2 + 27i along c. Depending on the polarisation, it reflects 22% along a, 43% along b and 57% along c, a contrast of 35 points.", "Between 0.5 and 5 eV, a small sphere of it in water absorbs with its most prominent peak at 0.99 eV, where its cross-section for each volume is 11 μm² per μm³ and ε is −2.5 + 4.0i for the polarisation that absorbs most. By 5 eV that cross-section has risen further, to 76. The sphere's plasmon needs ε₁ near −3.5 and a small ε₂.", "From 0.62 eV to 0.69 eV the crystal is hyperbolic: ε₁ is negative for one polarisation and positive for another, and in both larger in size than ε₂. The loss matters least at 0.64 eV, where ε is −17 + 9.1i along a, −7.5 + 33i along b and 25 + 23i along c. Its lower end is set by the positive ε₁, and just beyond it ε is 21 + 21i along c. Its upper end is set by the positive ε₁, and just beyond it ε is 31 + 31i along c."]}, "run_times": {"this_property": ["r²SCAN+rVV10 single point with independent-particle optics (6 atoms, 280 k-points, 140-point k-mesh for the optics, 109 bands, k·p interpolation between the k-points): 49 s on 4 vCPUs (AMD EPYC)."]}}